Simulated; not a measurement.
{"formula": "RbFeSe2", "space_group": "C2/c", "property": "refractive index and optical absorption", "method": {"name": "r²SCAN+rVV10 by independent particles, moved to HSE06's gap, without excitons, local fields, phonons or spin–orbit coupling", "program": "dft", "known_error": "We have no test on magnets, and in our tests on 54 other crystals with direct gaps over 1.2 eV, it missed the refractive index measured below the gap by 3% on average."}, "notes": ["In a magnet one shift for all transitions is crude, and those within an ion's own shell, which colour many such crystals, are missing.", "HSE06 can open a false gap in a magnetic chalcogenide, pnictide or intermetallic compound of V, Cr, Fe, Co or Ni that is really a metal, or make a real gap far too wide: in one of our tests three times the measured one.", "The onsets share the error of HSE06's gap. In our tests on 44 magnetic insulators of 3d metals, HSE06 missed the measured gap, mostly an edge of absorption, by 0.7 eV on average, and was usually too wide.", "Coordinates of k are in the reciprocal axes of the conventional cell.", "The remaining notes are on the crystal's structure and ground state.", "Without a U, the gap in r²SCAN+rVV10 of a compound with moments on an open d shell can be several times too narrow.", "r²SCAN+rVV10 can choose the wrong magnetic order, or give one to a crystal that really has none."], "structure": {"cell": {"a": 7.384, "b": 11.986, "c": 5.688, "beta": 112.84}, "sites": [["Rb", "4e", 0, 0.141, 0.25], ["Fe", "4e", 0, 0.5025, 0.25], ["Se", "8f", 0.1962, 0.3893, 0.1027]], "relaxed_in": "r²SCAN+rVV10", "starting_structure": "a calculated one from the Materials Project"}, "values": {"refractive_index_at_long_wavelengths": 2.36, "electronic_permittivity": 5.59, "refractive_index_at_589_nm": 2.73, "refractive_index_at_589_nm_by_polarisation": {"along b": 2.55, "at 35° from a": 2.65, "at 12° from c": 2.97}, "birefringence_at_long_wavelengths": 0.256, "birefringence_at_589_nm": 0.422, "abbe_number": null, "onset_of_direct_absorption_at_1_per_μm_eV": 2.31, "onset_above_band_gap_eV": 0.25, "onset_of_direct_absorption_at_10_per_μm_eV": 2.69, "direct_absorption_at_589_nm_per_μm": 0, "efficiency_of_an_ideal_solar_cell_0.5_μm_thick_by_direct_absorption_percent": 13.9}, "ground_state": {"method": "r²SCAN+rVV10", "program": "dft", "energy_above_hull_meV_per_atom": 0, "magnetic_order": "antiferromagnetic"}, "notes_on_the_results": {"notes": ["Every transition is moved up by 1.03 eV, which makes the least direct gap 2.31 eV, as in HSE06. The band gap in HSE06 is 2.05 eV, and without phonons nothing is absorbed between the two.", "The transition across r²SCAN+rVV10's least direct gap, at the zone-boundary point k = (0, 0, 0.5), is weak: its Kane energy 2|p|²/m is 0.30 eV, as a mean over polarisations. No transition at that point up to 3.0 eV higher has a mean Kane energy of 1 eV.", "Some polarisation reaches 1 per μm at 2.31 eV, and at 2.55 eV all of them do, a spread of 0.24 eV. The first polarisation lies at 14° from a and the last perpendicular to the ab plane, 77° apart.", "Up to 9 eV, the mean ε₂, smoothed, has a peak of 8.9 at 3.0 eV.", "The mean index rises by 0.5701 from 656 to 486 nm, for an Abbe number of 3.0, which doesn't count, since the crystal absorbs at or near those wavelengths.", "Sunlight (AM1.5G) offers 13.4 mA/cm² above the band gap of 2.05 eV, of which a film 500 nm thick on a mirror, with no reflection at its front, absorbs 8.6 by direct transitions. With only the radiative loss of a perfect absorber with that gap, a film's efficiency would be 13.9%."]}, "run_times": {"this_property": ["HSE06 single point with band energies (8 atoms, 36 k-points, bands at 5 k-points, spin-polarised): 56 s on 16 vCPUs (AMD EPYC).", "r²SCAN+rVV10 single point with independent-particle optics, 2 runs (8 atoms, 200 k-points, spin-polarised): 50 s (1 k-point for the optics, 24 empty bands) and 5.2 min (52 empty bands) on 16 vCPUs (AMD EPYC).", "Together these used 1.9 vCPU-hours."]}}